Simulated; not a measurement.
{"formula": "Ca2GeB2O7", "space_group": "P-42_1m", "property": "surface energy and band edges", "of": {"face": "(1 0 0)", "termination": "O, with Ca at 0.18 Å beneath it as cut"}, "method": {"name": "r²SCAN on a slab, with HSE06 for the band edges that are marked so", "program": "dft", "known_error": "In our tests on ten faces, ionisation energies were on average 0.4 eV off in HSE06 and 0.8 in r²SCAN, and up to 1.1 and 1.7 too low (MgO), and seven faces' affinities 0.3 and 0.4 eV off on average, and up to 0.9 and 1.2; the surface energy is untested."}, "notes": ["The cut breaks 17.2 Ca–O (2.36 to 2.54 Å) and 5.7 B–O (1.57 Å) bonds per nm², for the two new faces together.", "The slab is bare and stoichiometric. A learned potential (PET-OMat) chose its cut and starting positions, from which r²SCAN relaxed it, with its middle held. A reconstruction may have been missed.", "The remaining notes are on the crystal's structure and ground state.", "The gap in r²SCAN is typically 20 to 30% too narrow, by our tests."], "structure": {"cell": {"a": 7.247, "c": 4.814}, "sites": [["Ca", "4e", 0.1595, 0.6595, 0.4907], ["Ge", "2a", 0, 0, 0], ["B", "4e", 0.3687, 0.8687, 0.0459], ["O", "2c", 0, 0.5, 0.838], ["O", "4e", 0.355, 0.855, 0.76], ["O", "8f", 0.0792, 0.1851, 0.7978]], "relaxed_in": "r²SCAN", "starting_structure": "a guess, made by putting other elements into another crystal's structure, and relaxing or resizing it with learned potentials", "slab": {"atoms": 72, "thickness_A": 21.7, "surface_cell": {"a": 4.81, "b": 7.25, "gamma": 90.0}}}, "values": {"surface_energy_J_per_m2": 0.9, "ionisation_energy_eV": 6.53, "electron_affinity_eV": 1.25, "ionisation_energy_hse06_eV": 7.32, "electron_affinity_hse06_eV": 0.87, "gap_at_face_eV": 5.28, "tensile_surface_stress_averaged_over_directions_N_per_m": -0.8, "outer_atoms_move_out_from_slab_middle_A": {"O": 0.03}}, "ground_state": {"method": "r²SCAN", "program": "dft", "energy_above_hull_meV_per_atom": 0, "magnetic_order": "none"}, "run_times": {"this_property": ["The learned potential PET-OMat, first guess at the structure, which DFT may not use (24 atoms): 8 s on 4 vCPUs (Intel Xeon).", "The learned potential PET-OMat, screening and relaxations of candidate slabs, 4 runs (at most 128 atoms): from 2.3 min (1 face) to 14 min (12 faces) on 16 vCPUs, summing to 22 min.", "r²SCAN relaxation in a fixed cell, 8 runs (cell with vacuum): from 31 s (48 atoms, 12 k-points, 6 steps) to 96 s (120 atoms, 6 k-points, 9 steps) on 16 vCPUs, summing to 7.6 min.", "r²SCAN single point, 14 runs: from 10 s (72 atoms, 4 k-points, cell with vacuum) to 3.8 min (120 atoms, 49 k-points, cell with vacuum) on 16 vCPUs, summing to 12 min.", "r²SCAN single point, 5 runs: from 13 s (24 atoms, 54 k-points) to 54 s (24 atoms, 63 k-points) on 4 vCPUs, summing to 2.2 min.", "r²SCAN single point with band energies, 4 runs (cell with vacuum): from 47 s (72 atoms, 15 k-points, bands at 22 k-points) to 3.4 min (144 atoms, 6 k-points, bands at 14 k-points) on 16 vCPUs (AMD EPYC), summing to 8.0 min.", "r²SCAN single point with band energies, 2 runs (24 atoms, bands at 1 k-point): 9 s (45 k-points) and 10 s (36 k-points) on 4 vCPUs (AMD EPYC).", "HSE06 single point with band energies (24 atoms, 36 k-points, bands at 1 k-point): 21 s on 16 vCPUs (AMD EPYC).", "HSE06 single point, 4 runs (cell with vacuum): from 53 s (48 atoms, 6 k-points) to 65 s (96 atoms, 2 k-points) on 16 vCPUs (AMD EPYC), summing to 3.9 min.", "Together these used 15 vCPU-hours.", "These runs were for 5 cuts of its faces together."]}}